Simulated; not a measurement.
{"formula": "KFe(SO5)(SO4)", "space_group": "P2_1/m", "property": "orbital make-up of the electronic states", "method": {"name": "r²SCAN+U (U = 2.5 eV on Fe), with Löwdin's projections of the states", "program": "our DFT code", "known_error": "In our tests on eleven compounds of Cr to Ni, VASP's U, which acts on other orbitals than our DFT code's, gave the d states 1 to 9 points more of the valence edge, in one made the lowest empty state another band's, and moved the d states' centre up by up to 0.4 eV and the anion's p down by up to 0.6 in the five where those were compared, while another choice of orbitals often changes a share by 10 to 60% of itself."}, "notes": ["Our DFT code projects the states on free atoms' orbitals, made orthogonal by Löwdin's method, and our own script averages over energy, so counts and shares are approximate.", "A shell's centre is the mean energy of the middle 80% of its filled states, over all its element's atoms, and its marks are the means around their 10% and 90% points. Its count includes its share of the bonds, so a formally empty shell has one too.", "What a shell has below the lowest energy that is counted, as in the 2s bands of N, O and F, is left out, so its count can be short.", "Energies are from the valence-band top, and states are counted down to −12 eV, or −17 for K 3p. A shell may have gaps between its marks, so its centre is a mean and needn't be a level. Weight in a distant band can pull a mark far out, and the centre too.", "The U lowers the filled states of the shell that it acts on and raises the empty ones, so these figures depend on its size.", "The shares of the highest filled and the lowest empty state are means over any states that are degenerate with them. Those within 0.3 eV can differ, since a flatter band nearby can outweigh that state.", "The rest of the states lies in shells that aren't named, such as most elements' outer s, or in no orbital, as between the atoms. Most metals' empty p shells aren't projected on, so their neighbours' counts and shares take in part of that weight.", "The remaining notes are on the crystal's structure and ground state.", "In our tests on oxides, the gap in r²SCAN with a U missed measured ones by 0.5 eV on average, and was about as often too wide as too narrow.", "r²SCAN+U can choose the wrong magnetic order, or give one to a crystal that really has none."], "structure": {"cell": {"a": 8.109, "b": 5.194, "c": 8.725, "beta": 91.18}, "sites": [["K", "2e", 0.0307, 0.25, 0.227], ["Fe", "2e", 0.5041, 0.25, 0.2428], ["S", "2e", 0.2357, 0.25, 0.6503], ["S", "2e", 0.6929, 0.25, 0.9021], ["O", "2e", 0.0583, 0.25, 0.641], ["O", "2e", 0.2793, 0.25, 0.4721], ["O", "2e", 0.4549, 0.25, 0.4552], ["O", "2e", 0.5672, 0.25, 0.0213], ["O", "2e", 0.8608, 0.25, 0.9625], ["O", "4f", 0.3043, 0.0168, 0.7198], ["O", "4f", 0.3323, 0.5183, 0.1969]], "relaxed_in": "r²SCAN+U (U = 2.5 eV on Fe)", "starting_structure": "a calculated one from the Alexandria database"}, "values": {"filled_shells": {"K 3p": {"electrons_per_atom": 6.0, "centre_eV": -11.99, "lower_mark_eV": -12.0, "upper_mark_eV": -11.9}, "Fe 3d": {"electrons_per_atom": 5.7, "centre_eV": -6.36, "lower_mark_eV": -8.8, "upper_mark_eV": -2.4}, "S 3p": {"electrons_per_atom": 1.2, "centre_eV": -7.35, "lower_mark_eV": -9.0, "upper_mark_eV": -4.2}, "O 2p": {"electrons_per_atom": 4.8, "centre_eV": -4.15, "lower_mark_eV": -8.5, "upper_mark_eV": -1.4}}, "shares_within_0.3_eV_of_the_valence_band_top_percent": {"O 2p": 85, "Fe 3d": 13, "the rest": 1}, "shares_within_0.3_eV_of_the_conduction_band_bottom_percent": {"Fe 3d": 85, "O 2p": 13, "S 3p": 1, "the rest": 1}, "shares_of_the_highest_filled_state_percent": {"O 2p": 85, "Fe 3d": 14, "the rest": 1}, "shares_of_the_lowest_empty_state_percent": {"Fe 3d": 79, "O 2p": 20, "S 3p": 1, "the rest": 1}}, "ground_state": {"method": "r²SCAN+U", "program": "our DFT code", "energy_above_hull_meV_per_atom": 124, "magnetic_order": "antiferromagnetic"}, "notes_on_the_results": {"notes": ["The highest energy at which K 3p holds most of the states is −11.90 eV, and the next band begins 0.65 eV above that."]}, "run_times": {"this_property": ["Our DFT code, r²SCAN+U single point with density of states (52 atoms, 3×3×3 k-mesh, 294-point k-mesh for the density of states, spin-polarised): 12 min on 16 vCPUs (Intel Xeon)."]}}